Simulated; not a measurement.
{"material": "amorphous Zn₆₃Sn₂₉Al₈ oxide", "family": "amorphous oxide semiconductors", "design": {"base": "Zn", "second": "Sn", "second_percent": 29, "third": "Al", "third_percent": 8, "fourth": null, "fourth_percent": 0}, "nominal_atomic_percent": {"Al": 3.43, "O": 57.08, "Sn": 12.45, "Zn": 27.04}, "method": "One cell of this glass, which learned potentials quenched from the melt and DFT then relaxed. One cell's values scatter about the glass's. Springs kept the hot anions from pairing. So fast a quench leaves more disorder than a real glass has, and the composition may really crystallise or unmix. VASP then calculated the cells in r²SCAN+rVV10 at one k-point, without spin. A cell counts as relaxed if no force is over 0.15 eV/Å. A learned potential proposes how the ions follow a strain or a field, and directions in which it slides are pinned. That can leave one cell's modulus a fifth too high. The moduli are Voigt's averages, an upper bound. Neighbours are counted within 1.32 times the cation's usual distance to its three nearest anions, and their means are over the cations. The mean bond length averages each kind of bond's median. The formation energy is from the elements' crystals and molecules, whose runs had their own cutoff and k-meshes, with no correction. The electrons' responses are plain r²SCAN's. ε∞ is from our DFT code, by perturbation theory on a 3×3×3 mesh, with the cells as VASP had relaxed them. The ions' part of κ is VASP's, with Born charges from a finite field at one k-point. The spectrum is VASP's, of independent electrons on a 3×3×3 mesh, with the empty bands raised by HSE06's shift. Tauc's line is fitted where α is 30,000 to 200,000 per cm, and no gap is given where it ends well below the cells' lowest transitions. The index is at 633 nm, from our DFT code's ε∞, with that spectrum's dispersion.", "check_against_measurements": {"summary": "Against measurements on dense films and bulk glasses of oxides and oxynitrides, this method's mean error, and its root-mean-square error in a change, were: density 1% low and 5% (45 cases); Young's modulus 18% low and 21% (29 cases); index 1% high and 3% (34 cases); dielectric constant κ 3% low and 37% (76 cases); Tauc gap 13% low and 23% (31 cases, and 1 with no value). Over amorphous materials of all sorts, they were 1% high and 2% for 50 bond lengths, and 1% high and 13% for 53 coordination numbers. No formation energy or thermal conductivity was compared. Those cases had ε∞ from VASP's finite field at one k-point, so the index and κ with our DFT code's ε∞ haven't been compared with measurements.", "properties": {"density": {"bar": "met", "least_change_taken_as_resolved": "12%"}, "Young's modulus": {"bar": "missed, with an error in a change of 21% (23% among films), against a bar of 11% and 64% for predicting no change", "least_change_taken_as_resolved": "26%"}, "refractive index": {"bar": "missed, with an error in a change of 4.1% among films, against a bar of 3.5% and 19% for predicting no change", "least_change_taken_as_resolved": "7%"}, "dielectric constant κ": {"bar": "missed, with an error in a change of 37% (45% among films), against a bar of 15% and 90% for predicting no change", "least_change_taken_as_resolved": "57%"}, "mean bond length": {"bar": "missed, with an error in a change of 2.7% among films, against a bar of 2% and 22% for predicting no change", "least_change_taken_as_resolved": "4%"}, "mean coordination number": {"bar": "missed, with an error in a change of 13% (15% among films), against a bar of 10% and 69% for predicting no change", "least_change_taken_as_resolved": "17%"}}}, "atoms_in_the_cell": {"Al": 2, "O": 56, "Sn": 13, "Zn": 27}, "density_g_per_cm3": 5.79, "youngs_modulus_gpa": 104.013, "mean_coordination": 4.69, "mean_bond_length_angstrom": 2.009, "formation_energy_ev_per_atom": -1.719, "static_dielectric_constant": 12.659, "refractive_index": 2.073, "bulk_modulus_gpa": 101.915, "shear_modulus_gpa": 39.106, "electronic_dielectric_constant": 4.087, "hse06_gap_between_levels_at_gamma_ev": 2.535, "failures": [], "structure_from_the_learned_potential": {"cubic_cell_side_angstrom": 10.678, "positions_angstrom": {"Al": [[5.608, 7.606, 10.095], [7.625, 5.719, 8.885]], "O": [[3.292, 9.332, 1.335], [7.06, 10.243, 8.262], [10.233, 7.104, 9.358], [7.175, 8.576, 2.416], [9.344, 1.94, 7.466], [10.445, 7.28, 6.542], [1.688, 4.225, 3.208], [0.638, 2.491, 1.533], [1.115, 0.04, 10.402], [6.975, 1.922, 9.563], [2.877, 10.098, 4.25], [3.962, 10.586, 8.711], [7.999, 4.003, 5.705], [5.948, 9.226, 0.056], [8.413, 1.472, 1.697], [10.535, 2.251, 4.363], [9.565, 1.939, 10.069], [8.577, 4.345, 9.472], [4.214, 3.044, 8.248], [7.811, 6.632, 4.641], [2.422, 8.628, 6.708], [5.625, 2.365, 3.686], [10.048, 5.381, 4.092], [5.463, 10.647, 2.983], [9.375, 7.062, 1.606], [8.112, 6.51, 7.434], [6.078, 3.611, 0.731], [7.771, 9.009, 5.948], [4.694, 7.03, 0.844], [3.023, 1.669, 2.898], [4.948, 10.258, 5.784], [1.439, 6.21, 1.432], [1.266, 2.275, 8.162], [1.96, 7.568, 4.326], [9.028, 4.298, 1.581], [9.499, 9.584, 0.412], [3.117, 2.064, 5.732], [6.084, 4.937, 8.444], [3.637, 4.04, 0.883], [10.506, 4.702, 7.214], [0.474, 10.562, 5.749], [2.613, 5.395, 7.471], [6.372, 5.335, 2.898], [4.742, 7.753, 3.593], [4.621, 7.351, 8.711], [9.924, 8.813, 4.102], [4.99, 7.298, 6.102], [0.334, 10.484, 2.483], [8.066, 0.837, 4.781], [2.044, 8.114, 9.657], [7.202, 6.896, 10.116], [5.071, 4.797, 5.663], [0.691, 4.504, 10.077], [4.494, 1.281, 0.313], [6.044, 1.848, 6.579], [9.961, 9.843, 8.217]], "Sn": [[7.952, 3.037, 0.368], [6.881, 0.014, 6.32], [4.243, 0.952, 4.373], [5.849, 6.283, 4.529], [10.311, 0.87, 0.926], [0.731, 8.641, 5.496], [1.705, 4.151, 1.167], [5.227, 8.944, 1.978], [0.239, 8.965, 9.722], [10.302, 3.357, 8.702], [9.178, 5.647, 5.917], [4.559, 5.775, 7.429], [3.704, 8.545, 5.156]], "Zn": [[10.162, 3.571, 3.015], [6.304, 3.027, 8.1], [1.799, 2.563, 4.241], [2.266, 10.545, 2.469], [10.228, 5.925, 0.287], [3.02, 0.192, 10.468], [4.554, 3.031, 10.098], [1.158, 6.048, 3.524], [0.864, 6.253, 8.041], [5.769, 0.248, 9.703], [8.509, 0.717, 8.8], [2.506, 3.46, 7.313], [9.09, 2.452, 5.634], [8.021, 8.229, 0.681], [4.044, 1.251, 7.353], [6.269, 3.327, 5.212], [7.107, 1.043, 3.048], [8.814, 8.347, 7.447], [2.716, 7.484, 0.717], [0.367, 0.767, 7.381], [10.258, 8.633, 2.231], [4.627, 2.429, 1.915], [5.242, 5.244, 1.375], [3.352, 8.8, 8.375], [8.001, 8.539, 4.136], [10.026, 0.305, 4.222], [8.369, 5.788, 2.774]]}}, "structure_relaxed_by_dft": {"cubic_cell_side_angstrom": 10.689, "positions_angstrom": {"Al": [[5.608, 7.605, 10.11], [7.637, 5.725, 8.888]], "O": [[3.297, 9.344, 1.354], [7.087, 10.23, 8.274], [10.275, 7.124, 9.354], [7.187, 8.578, 2.405], [9.348, 1.944, 7.488], [10.455, 7.283, 6.529], [1.747, 4.244, 3.221], [0.622, 2.509, 1.562], [1.118, 0.063, 10.419], [6.988, 1.916, 9.57], [2.88, 10.103, 4.259], [3.979, 10.602, 8.712], [8.012, 4.009, 5.713], [5.945, 9.232, 0.053], [8.41, 1.462, 1.693], [10.534, 2.26, 4.373], [9.574, 1.947, 10.086], [8.586, 4.352, 9.485], [4.221, 3.075, 8.247], [7.821, 6.636, 4.642], [2.424, 8.634, 6.721], [5.629, 2.361, 3.696], [10.066, 5.381, 4.085], [5.474, 10.654, 2.996], [9.376, 7.066, 1.587], [8.134, 6.511, 7.437], [6.073, 3.614, 0.723], [7.762, 9.004, 5.947], [4.702, 7.044, 0.858], [3.023, 1.667, 2.904], [4.956, 10.26, 5.784], [1.43, 6.219, 1.432], [1.263, 2.282, 8.171], [1.978, 7.571, 4.339], [9.008, 4.293, 1.594], [9.509, 9.6, 0.397], [3.115, 2.069, 5.741], [6.107, 4.937, 8.437], [3.63, 4.048, 0.869], [10.511, 4.702, 7.22], [0.474, 10.575, 5.746], [2.604, 5.402, 7.473], [6.353, 5.33, 2.916], [4.762, 7.772, 3.611], [4.608, 7.325, 8.738], [9.941, 8.814, 4.097], [4.987, 7.301, 6.128], [0.325, 10.496, 2.482], [8.083, 0.83, 4.794], [2.07, 8.176, 9.694], [7.21, 6.909, 10.112], [5.075, 4.799, 5.67], [0.684, 4.495, 10.099], [4.489, 1.286, 0.309], [6.056, 1.842, 6.587], [9.986, 9.856, 8.214]], "Sn": [[7.95, 3.038, 0.368], [6.885, 0.002, 6.334], [4.241, 0.953, 4.382], [5.858, 6.296, 4.547], [10.321, 0.879, 0.93], [0.735, 8.652, 5.496], [1.703, 4.159, 1.181], [5.236, 8.954, 1.986], [0.252, 8.991, 9.728], [10.31, 3.363, 8.716], [9.193, 5.654, 5.911], [4.558, 5.757, 7.441], [3.712, 8.555, 5.17]], "Zn": [[10.142, 3.577, 3.027], [6.324, 3.024, 8.107], [1.789, 2.571, 4.233], [2.258, 10.559, 2.478], [10.253, 5.946, 0.274], [3.034, 0.157, 10.483], [4.537, 3.04, 10.099], [1.171, 6.054, 3.533], [0.863, 6.26, 8.024], [5.78, 0.251, 9.722], [8.53, 0.707, 8.816], [2.495, 3.463, 7.3], [9.089, 2.441, 5.651], [8.028, 8.255, 0.656], [4.048, 1.266, 7.364], [6.278, 3.334, 5.211], [7.118, 1.045, 3.062], [8.816, 8.358, 7.453], [2.719, 7.491, 0.73], [0.378, 0.777, 7.375], [10.258, 8.632, 2.223], [4.644, 2.423, 1.915], [5.227, 5.242, 1.387], [3.375, 8.809, 8.379], [8.01, 8.559, 4.128], [10.034, 0.304, 4.217], [8.366, 5.803, 2.77]]}}, "run_times": ["r²SCAN response to a field in our DFT code, 4 runs (98 to 100 atoms): 25 to 27 s each on one H100."]}